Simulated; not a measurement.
{"formula": "Cs2Fe2O(PO4)2", "space_group": "P-1", "property": "refractive index and optical absorption", "method": {"name": "r²SCAN+U by independent particles, moved to HSE06's gap, without excitons, local fields, phonons or spin–orbit coupling", "program": "dft", "known_error": "We have no test on magnets, and in our tests on 54 other crystals with direct gaps over 1.2 eV, it missed the refractive index measured below the gap by 3% on average."}, "notes": ["In a magnet one shift for all transitions is crude, and those within an ion's own shell, which colour many such crystals, are missing.", "The onsets share the error of HSE06's gap. In our tests on 44 magnetic insulators of 3d metals, HSE06 missed the measured gap, mostly an edge of absorption, by 0.7 eV on average, and was usually too wide.", "The remaining notes are on the crystal's structure and ground state.", "In our tests on oxides, the gap in r²SCAN with a U missed measured ones by 0.5 eV on average, and was about as often too wide as too narrow.", "r²SCAN+U can choose the wrong magnetic order, or give one to a crystal that really has none."], "values": {"refractive_index_at_long_wavelengths": 1.68, "electronic_permittivity": 2.81, "refractive_index_at_589_nm": 1.71, "refractive_index_at_589_nm_by_polarisation": {"at 17° from a": 1.67, "at 34° from c": 1.68, "at 27° from b": 1.76}, "birefringence_at_long_wavelengths": 0.079, "birefringence_at_589_nm": 0.091, "abbe_number": 29, "onset_of_direct_absorption_at_1_per_μm_eV": 4.35, "onset_above_band_gap_eV": 0.01, "onset_of_direct_absorption_at_10_per_μm_eV": 4.65, "direct_absorption_at_589_nm_per_μm": 0, "efficiency_of_an_ideal_solar_cell_0.5_μm_thick_by_direct_absorption_percent": 0.0}, "structure": {"cell": {"a": 5.036, "b": 7.26, "c": 8.08, "alpha": 95.79, "beta": 107.14, "gamma": 108.82}, "sites": [["Cs", "2i", 0.2125, 0.7966, 0.6504], ["Fe", "2i", 0.1693, 0.2461, 0.9696], ["P", "2i", 0.3807, 0.6528, 0.2354], ["O", "1a", 0, 0, 0], ["O", "2i", 0.074, 0.6746, 0.2121], ["O", "2i", 0.3146, 0.4249, 0.1931], ["O", "2i", 0.4006, 0.2456, 0.5821], ["O", "2i", 0.4864, 0.7438, 0.0879]], "relaxed_in": "r²SCAN+U (U = 2.5 eV on Fe)", "starting_structure": "a calculated one from the Open Quantum Materials Database"}, "ground_state": {"method": "r²SCAN+U", "program": "dft", "energy_above_hull_meV_per_atom": 15, "magnetic_order": "antiferromagnetic"}, "notes_on_the_results": {"notes": ["Every transition is moved up by 1.16 eV, which makes the least direct gap 4.35 eV, as in HSE06. That is also its band gap, to within 0.02 eV.", "The transition across r²SCAN+U's least direct gap is weak: its Kane energy 2|p|²/m is 0.03 eV, as a mean over polarisations. No transition at that point up to 3.0 eV higher has a mean Kane energy of 1 eV.", "The polarisations' onsets lie close together: their spread, from where one reaches 1 per μm to where all do, is 0.04 eV.", "Up to 11 eV, the mean ε₂, smoothed by 0.1 eV, has peaks of 2.1 at 5.2 eV and 0.78 at 8.3 eV."]}, "run_times": {"this_property": ["HSE06 single point with band energies (30 atoms, 12 k-points, bands at 8 k-points, spin-polarised): 2.5 min on 16 vCPUs (Intel Xeon).", "r²SCAN+U single point with independent-particle optics (30 atoms, 84 k-points, 238 bands, k·p interpolation between the k-points, spin-polarised): 4.1 min on 16 vCPUs (Intel Xeon).", "r²SCAN+U single point with independent-particle optics (30 atoms, 84 k-points, 1 k-point for the optics, 71 empty bands, spin-polarised): 2.4 min on 16 vCPUs (Intel Xeon).", "Together these used 2.4 vCPU-hours."]}}